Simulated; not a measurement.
{"formula": "Sr2CuGe2", "space_group": "C2/m", "property": "plasma frequency and Fermi velocity", "method": {"name": "r²SCAN", "program": "The DFT code and BoltzTraP2 26.3.1", "known_error": "In our tests on 28 metals, its plasma frequencies missed the measured ones by 13% in the median and were mostly too high, most of all in the magnets Fe and FeSn, at 1.7 and 2.6 times the measured."}, "notes": ["BoltzTraP2 interpolated the bands from 1713 irreducible k-points. The sums over the Fermi surface are at 300 K, without spin–orbit coupling. The plasma frequency is Drude's, unscreened. All electrons are taken to have one mean free path λ, which isn't calculated. Correlations that make electrons heavier are left out."], "structure": {"cell": {"a": 11.549, "b": 4.388, "c": 11.151, "beta": 116.11}, "sites": [["Sr", "4i", 0.1014, 0, 0.3996], ["Sr", "4i", 0.2882, 0, 0.851], ["Cu", "4i", 0.4404, 0, 0.1843], ["Ge", "4i", 0.0382, 0, 0.9123], ["Ge", "4i", 0.394, 0, 0.3874]], "relaxed_in": "r²SCAN", "starting_structure": "a calculated one from the Alexandria database"}, "values": {"plasma_frequency_eV": 2.45, "rms_fermi_velocity_1e5_m_per_s": 3.38, "resistivity_times_mean_free_path_1e-16_ohm_m2": 30.3, "lowest_plasma_frequency_eV": 1.58, "highest_plasma_frequency_eV": 3.32, "resistivity_times_mean_free_path_along_best_axis_1e-16_ohm_m2": 19.4, "resistivity_times_mean_free_path_along_worst_axis_1e-16_ohm_m2": 57.5}, "ground_state": {"method": "r²SCAN", "program": "dft", "energy_above_hull_meV_per_atom": 29, "magnetic_order": "none"}, "notes_on_the_results": {"notes": ["The plasma frequency is 3.32 eV along b, 2.14 at 3° from [10−1] and 1.58 at 5° from [101], with a root mean square of 2.45. On their own k-mesh, these sums have 0.51 states per eV and atom at the Fermi level.", "The resistivity times λ is 19.4 × 10⁻¹⁶ Ω m² along b, 33.3 at 19° from a and 57.5 at 19° from the normal to the ab plane, with a harmonic mean of 30.3."]}, "run_times": {"this_property": ["r²SCAN single point with band energies, 7 runs (10 atoms, 200 k-points): from 15 s (bands at 112 k-points) to 51 s (bands at 1,713 k-points) on 16 vCPUs (AMD EPYC), summing to 3.2 min.", "BoltzTraP2, band interpolation and Boltzmann transport, 4 runs (10 atoms, 5 bands): from 3 s (112 irreducible k-points) to 12 s (1,713 irreducible k-points) on 4 vCPUs (AMD EPYC), summing to 22 s.", "Together these used 53 vCPU-minutes."]}}